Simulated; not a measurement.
{"formula": "LaNCl3", "space_group": "P-1", "property": "band gap", "method": {"name": "HSE06, without phonons or spin–orbit coupling, but for the values that name the coupling", "program": "dft"}, "notes": ["HSE06's band edges were sought on its k-mesh, at points where the ground state's bands lie at or near their edges, and where its own levels pointed to a narrower gap. So a place that symmetry doesn't fix is usually taken from those bands, and is only rough.", "Coordinates of k are in the reciprocal axes of the conventional cell."], "caution": "The crystal's structure or ground state is in some doubt; see the notes after the results.", "structure": {"cell": {"a": 4.407, "b": 8.58, "c": 8.568, "alpha": 69.79, "beta": 76.61, "gamma": 74.9}, "sites": [["La", "2i", 0.1524, 0.2637, 0.4235], ["N", "2i", 0.1289, -0.0225, -0.0049], ["Cl", "2i", -0.026, 0.3816, 0.703], ["Cl", "2i", 0.3434, 0.9282, 0.3698], ["Cl", "2i", 0.2758, 0.6858, 0.7928]], "relaxed_in": "r²SCAN+rVV10", "starting_structure": "a calculated one from the Alexandria database"}, "values": {"band_gap_eV": 5.74, "gap_type": "indirect", "valence_top_at": "near k = (−0.42, 0.3, 0.27)", "conduction_bottom_at": "Γ", "least_direct_gap_eV": 5.83, "least_direct_gap_at": "near k = (0.17, 0.08, 0.07)", "band_gap_with_spin_orbit_eV": 5.73}, "ground_state": {"method": "r²SCAN+rVV10", "program": "dft", "energy_above_hull_meV_per_atom": 105, "band_gap_eV": 4.51, "magnetic_order": "none"}, "notes_on_the_results": {"notes": ["The gap with spin–orbit coupling is HSE06's, less the 0.01 eV that the coupling takes from the gap in r²SCAN on this structure.", "The remaining notes are on the crystal's structure and ground state.", "The crystal's relaxation moved far from the starting structure."], "on_the_method": {"known_error": "In our tests on ten ionic halides to which it gave 4 to 6 eV, HSE06 was 1.1 to 2.6 eV narrower than the measured band gap."}}, "run_times": {"this_property": ["HSE06 single point with band energies (10 atoms, 30 k-points, bands at 10 k-points): 10 s on 16 vCPUs (AMD EPYC).", "r²SCAN single point (10 atoms, 45 k-points): 12 s on 4 vCPUs (Intel Xeon).", "r²SCAN single point (10 atoms, 140 k-points): 10 s on 16 vCPUs (Intel Xeon).", "r²SCAN single point with band energies, 2 runs (10 atoms, 45 k-points): 4 s (bands at 60 k-points) and 6 s (bands at 153 k-points) on 16 vCPUs.", "r²SCAN+SOC single point with band energies (10 atoms, 45 k-points, with a search for the band edges over many further k-points): 21 s on 16 vCPUs (Intel Xeon).", "Together these used 14 vCPU-minutes.", "Of these, the runs added for a study of the band edges with spin–orbit coupling (methods run: r²SCAN, r²SCAN+SOC) used 12 vCPU-minutes.", "A calculation may also rest on runs that weren't added for it."]}}